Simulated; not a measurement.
{"title": "First ligand exchange, on hydroxylated β-Ga₂O₃(010), with 5.8 terminal OH and 5.8 bridging OH per nm²: GaMe₂Cl monomer binds at O–H and loses Me as CH₄", "sort": "first ligand exchange", "process": "Steps of this sort occur in a precursor's half-cycle of atomic layer deposition. These molecules and this surface are one of many combinations that were calculated for comparison, and need not be a working process.", "equation": "O–H* + GaMe₂Cl → O–GaMeCl* + CH₄", "notation": "A star marks what is bound to the surface. Me is methyl. GaMe₂Cl arrives as a monomer. Such compounds can form dimers or chains, and the energies leave out what it takes to part those.", "surface": "hydroxylated β-Ga₂O₃(010), with 5.8 terminal OH and 5.8 bridging OH per nm²", "molecules": ["GaMe₂Cl, chlorodimethylgallium", "CH₄, methane"], "series": [{"series": "on several surfaces: GaMe₂Cl monomer binds at X–H and loses Me as CH₄", "what_changes": "the surface", "here": "hydroxylated β-Ga₂O₃(010), with 5.8 terminal OH and 5.8 bridging OH per nm²"}, {"series": "on hydroxylated β-Ga₂O₃(010), with 5.8 terminal OH and 5.8 bridging OH per nm²: a precursor of Ga binds at O–H and loses Me as CH₄", "what_changes": "the rest of the precursor", "here": "GaMe₂Cl monomer"}], "method": {"slab": "The slab was cut from the bulk crystal, with 6 planes, of which the lowest 2 are held. Water was split on it, at places that were sought with the learned potential PET-MAD and ranked in r²SCAN+rVV10. Its back has the same ending, which is held too. The cell has r²SCAN+rVV10's own lattice constants. For this record DFT relaxed all but the 64 held atoms of the slab's 168 (Ga₄₈H₃₂O₈₈), in a periodic cell of 11.59 by 12.21 Å at 104° (1.37 nm²) that is 27.5 Å high.", "dft": "Plane-wave PAW DFT in our DFT code, with a cutoff of 540 eV (around which the plane waves fade out), the Γ point alone, Gaussian smearing of 0.01 eV and a dipole correction. Each gas is one molecule in a box, at the same cutoff. Structures were converged on r²SCAN+rVV10's own forces, to 0.03 eV/Å unless a doubt says otherwise, by our optimiser, in which a learned potential only chooses the next point. Each energy is then a single point with a search for lower electronic states, magnetic ones included. The values in HSE06-D3(BJ), rev-vdW-DF2, RPBE and ωB97M-V are such single points on r²SCAN+rVV10's structures, and not those methods' own minima or saddles. RPBE has no dispersion term, so can put a state that dispersion binds, as it does a large adsorbed molecule, far too high.", "search": "Paths were searched with the potential PET-MAD (PET-MAD-S 1.6, learned from r²SCAN without spin), with D3(BJ) added. From 32 choices of reacting atoms it relaxed 224 poses with the bonds half made, tried to climb from 32 of them to saddles, and drove the bonds from 20 other starts, and found 31 paths, repeats included. The choices were of these sorts: at an OH bonded to one Ga, with that group's own hydrogen; at an OH bonded to one Ga, with the proton of a neighbour, an OH bonded to one Ga; at an OH bonded to one Ga, with the proton of a neighbour, an OH bonded to two Ga; at an OH bonded to two Ga, with that group's own hydrogen, from a start that also touches an OH bonded to one Ga; at an OH bonded to one Ga, with that group's own hydrogen, from a start that also touches an OH bonded to two Ga. A second learned potential made 191 further searches for saddles and relaxed 200 poses of the adsorbed gas. 9 of the lowest paths were then tried in DFT. The record gives one that runs downhill from the gas if there is one, and otherwise the lowest, preferring those without side reactions. Each saddle has a negative curvature in DFT, and was followed down on both sides. A lower path, or another reaction altogether, may exist. Any barrier between the gas and the path's start wasn't searched for in DFT.", "zero_point_terms": "They are harmonic, from the vibrations of 17 atoms at and around the reacting bonds, with all the others held. Each is for r²SCAN+rVV10's own states, and needn't suit a method whose value is between others.", "warnings": "The optimiser's points go through the program's interface for dynamics, which can warn of a trajectory's energy whenever the search jumps to an unrelated structure. A real change of electronic state at a given structure shows against its single point, and is then listed as a doubt."}, "known_errors": ["This sort of step missed our check against measurements. Against 4 measured apparent activation energies, of silanes with silica's OH and of water with Al–CH₃, with zero-point terms added, r²SCAN+rVV10 was off by 0.27 eV on average (31% of their mean size), and too low in 2. On the same structures the error was 0.26 eV (30%) in HSE06-D3(BJ), 0.28 eV (33%) in rev-vdW-DF2, 0.48 eV (56%) in RPBE. Of 5 differences over 0.3 eV between those cases, r²SCAN+rVV10 had the right sign in 3, and was off by 0.45 eV (55%) on average. One reference was measured in supercritical CO₂, and one is our slope through two measured rates. No barrier of a metal precursor, or on a nitride, was checked. As a rough test of energies, one molecule's ligand exchanges in r²SCAN+rVV10 released this share of a whole cycle's measured heat, which includes the film's condensation: 72% for Al₂O₃.", "In 97 random steps of this kind, searched with one potential, a second search with twice the tries found a path more than 0.1 eV lower, or one with no barrier, in 16, where barriers averaged 0.9 eV. Three slower ones hadn't ended, and neither search can find a mechanism that wasn't among its routes.", "On our structures, mostly of non-metals, VASP's single points repeated 133 of r²SCAN+rVV10's barriers to 0.008 eV on average (1% of their mean size), and 159 reaction energies to 0.012 eV (1%). A finer k-mesh moved such values by under 0.01 eV on average (under 1%), and by 0.17 eV at most.", "Energies are electronic ones, extrapolated to no smearing, with no zero-point, thermal or entropy terms and no spin–orbit coupling. They hold for this slab and coverage, and the slab's size wasn't varied for this case."], "doubts": ["Some of these results are doubtful; see the notes after them."], "reacting_bonds": {"site_and_mechanism": "at an OH bonded to one Ga, with the proton of a neighbour, an OH bonded to two Ga", "bonds_to_form": ["H151–C174", "Ga169–O157"], "bonds_to_break": ["O139–H151", "Ga169–C174"]}, "outcome": "One saddle was found on the path.", "values": [{"quantity": "barrier", "definition": "The energy of the saddle less that of the adsorbed complex. The path itself starts 0.37 eV above the latter, and no barrier between those two was calculated.", "eV": {"r²SCAN+rVV10": 1.28, "HSE06-D3(BJ)": 1.38, "rev-vdW-DF2": 1.27, "RPBE": 1.47, "ωB97M-V": 1.49}, "agreement": "The slab's 4 methods with dispersion span 0.22 eV, or 17% of r²SCAN+rVV10's value.", "zero_point_term_to_add_eV": {"r²SCAN+rVV10": -0.13}}, {"quantity": "saddle's energy from the gas", "definition": "The energy of the saddle less that of the reactants apart. It's negative where the saddle lies below the gas's level.", "eV": {"r²SCAN+rVV10": -0.36, "HSE06-D3(BJ)": -0.22, "rev-vdW-DF2": -0.08, "RPBE": 1.21, "ωB97M-V": -0.13}, "agreement": "The slab's 4 methods with dispersion agree on the sign, and span 0.28 eV, or 78% of r²SCAN+rVV10's value. RPBE, without dispersion, has the opposite sign to r²SCAN+rVV10.", "zero_point_term_to_add_eV": {"r²SCAN+rVV10": -0.08}}, {"quantity": "reverse barrier", "definition": "The energy of the saddle less that of the path's end.", "eV": {"r²SCAN+rVV10": 1.34, "HSE06-D3(BJ)": 1.44, "rev-vdW-DF2": 1.38, "RPBE": 1.93, "ωB97M-V": 1.48}, "agreement": "The slab's 4 methods with dispersion span 0.14 eV, or 10% of r²SCAN+rVV10's value.", "zero_point_term_to_add_eV": {"r²SCAN+rVV10": -0.07}}, {"quantity": "adsorption energy", "definition": "The energy of the adsorbed complex less that of the reactants apart. It's negative where the gas binds, before it reacts. Only places near the reacting sites were searched.", "eV": {"r²SCAN+rVV10": -1.64, "HSE06-D3(BJ)": -1.6, "rev-vdW-DF2": -1.35, "RPBE": -0.26, "ωB97M-V": -1.62}, "agreement": "The slab's 4 methods with dispersion agree on the sign, and span 0.29 eV, or 18% of r²SCAN+rVV10's value. RPBE, without dispersion, has the same sign as r²SCAN+rVV10.", "zero_point_term_to_add_eV": {"r²SCAN+rVV10": 0.05}}, {"quantity": "reaction energy", "definition": "The energy of the products apart less that of the reactants apart. It's negative where the step releases energy. The surface after was relaxed from this path's end, and may not be in its lowest form.", "eV": {"r²SCAN+rVV10": -1.57, "HSE06-D3(BJ)": -1.51, "rev-vdW-DF2": -1.36, "RPBE": -0.8, "ωB97M-V": -1.48}, "agreement": "The slab's 4 methods with dispersion agree on the sign, and span 0.21 eV, or 13% of r²SCAN+rVV10's value. RPBE, without dispersion, has the same sign as r²SCAN+rVV10.", "zero_point_term_to_add_eV": {"r²SCAN+rVV10": -0.03}}, {"quantity": "reaction energy to the lowest product found", "definition": "The same equation's energy, to the lowest product of a separate search over sites and conformers, which a learned potential proposed and DFT relaxed. No path to that product was calculated. This case's series take this value. Its route or site, before it relaxed: at an OH bonded to two Ga, with that group's own hydrogen, from a start that also touches an OH bonded to one Ga. In it O135 is bonded to Ga109, Ga169 and Ga127; O153 is bonded to H167, Ga125 and Ga169; Ga169 is bonded to O135, C170, O153, O155 and Cl178.", "eV": {"r²SCAN+rVV10": -2.45, "HSE06-D3(BJ)": -2.37, "rev-vdW-DF2": -2.07, "RPBE": -1.22, "ωB97M-V": -2.41}, "agreement": "The slab's 4 methods with dispersion agree on the sign, and span 0.38 eV, or 16% of r²SCAN+rVV10's value. RPBE, without dispersion, has the same sign as r²SCAN+rVV10."}, {"quantity": "reaction energy before anything leaves", "definition": "The energy of the path's end less that of the reactants apart.", "eV": {"r²SCAN+rVV10": -1.7, "HSE06-D3(BJ)": -1.65, "rev-vdW-DF2": -1.46, "RPBE": -0.72, "ωB97M-V": -1.62}, "agreement": "The slab's 4 methods with dispersion agree on the sign, and span 0.24 eV, or 14% of r²SCAN+rVV10's value. RPBE, without dispersion, has the same sign as r²SCAN+rVV10.", "zero_point_term_to_add_eV": {"r²SCAN+rVV10": -0.01}}, {"quantity": "desorption energy of what leaves", "definition": "The energy of the products apart less that of the path's end. It includes the surface's relaxation afterwards, and no barrier to it was searched for.", "eV": {"r²SCAN+rVV10": 0.13, "HSE06-D3(BJ)": 0.14, "rev-vdW-DF2": 0.1, "RPBE": -0.08, "ωB97M-V": 0.13}, "agreement": "The slab's 4 methods with dispersion agree on the sign, and span 0.04 eV, or 31% of r²SCAN+rVV10's value. RPBE, without dispersion, has the opposite sign to r²SCAN+rVV10.", "zero_point_term_to_add_eV": {"r²SCAN+rVV10": -0.03}}], "rate_constants": {"about": "log₁₀ of rates in s⁻¹ over one saddle at one site, by harmonic transition-state theory. Each takes its method's energies, and r²SCAN+rVV10's quantum vibrations of the atoms that the zero-point terms cover, with those under 50 cm⁻¹ raised to that. The spread is that of the methods with dispersion. It isn't the whole error, since tunnelling, other paths, anharmonic motion and the other atoms' entropy are left out. None is given where a barrier is too low for the theory, or from a molecule that the method binds by under 3kT. They haven't been checked against measurements, and aren't rates of growth or etching.", "tables": [{"of": "From the gas over the saddle. It's for a free site and an ideal gas at 1 Torr, and holds while adsorbed molecules mostly desorb again. None is given where they would mostly fill the site.", "rates": [{"celsius": 200, "log10_per_second": {"r²SCAN+rVV10": null, "HSE06-D3(BJ)": null, "rev-vdW-DF2": 0.2, "RPBE": -13.5, "ωB97M-V": null}}, {"celsius": 300, "log10_per_second": {"r²SCAN+rVV10": null, "HSE06-D3(BJ)": 1.2, "rev-vdW-DF2": 0.0, "RPBE": -11.3, "ωB97M-V": 0.5}}, {"celsius": 400, "log10_per_second": {"r²SCAN+rVV10": 2.0, "HSE06-D3(BJ)": 0.9, "rev-vdW-DF2": -0.1, "RPBE": -9.7, "ωB97M-V": 0.3}, "spread_in_decades": 2.1}]}, {"of": "From the adsorbed complex over the saddle. The molecule can desorb instead, so this doesn't rank gases by how readily they react.", "rates": [{"celsius": 100, "log10_per_second": {"r²SCAN+rVV10": -3.2, "HSE06-D3(BJ)": -4.5, "rev-vdW-DF2": -3.0, "RPBE": -5.7, "ωB97M-V": -6.0}, "spread_in_decades": 3.0}, {"celsius": 200, "log10_per_second": {"r²SCAN+rVV10": 0.1, "HSE06-D3(BJ)": -0.9, "rev-vdW-DF2": 0.3, "RPBE": -1.8, "ωB97M-V": -2.1}, "spread_in_decades": 2.4}, {"celsius": 300, "log10_per_second": {"r²SCAN+rVV10": 2.3, "HSE06-D3(BJ)": 1.4, "rev-vdW-DF2": 2.4, "RPBE": 0.7, "ωB97M-V": 0.5}, "spread_in_decades": 1.9}, {"celsius": 400, "log10_per_second": {"r²SCAN+rVV10": 3.8, "HSE06-D3(BJ)": 3.1, "rev-vdW-DF2": 3.9, "RPBE": 2.5, "ωB97M-V": 2.3}, "spread_in_decades": 1.6}]}, {"of": "Backwards from the path's end over the saddle. The molecule can desorb instead, so this doesn't rank gases by how readily they react.", "rates": [{"celsius": 100, "log10_per_second": {"r²SCAN+rVV10": -7.0, "HSE06-D3(BJ)": -8.3, "rev-vdW-DF2": null, "RPBE": null, "ωB97M-V": -9.0}}]}]}, "states": {"about": "All of these are r²SCAN+rVV10's, unless a key names another method. An atom's number is its place in the cell, and a bonded neighbour is any atom within about 1.3 times the sum of the covalent radii, which at a saddle can be a mere contact. Energies count from the surface before the step, with any arriving gas far away. An imaginary wavenumber is from DFT's curvature along a direction that the optimiser's model gave, so its size is a lower limit. Stiff vibrations are the harmonic ones above 1300 cm⁻¹, of the atoms around the reacting bonds alone. A slab's gap and edges are those of the whole thin slab at its k-points, surface states and underside included, so they aren't the material's own. Where a molecule has no bound empty level, its LUMO is a state of its box. The dipole is the whole cell's, and is positive where its positive end is on top.", "in_order": [{"state": "the surface before the step", "is": "a minimum", "lengths_Å": {"O139–H151": 0.99}, "stiff_vibrations_per_cm": [3336, 3590], "bonded_neighbours_Å": {"O139": "H151 0.99, Ga144 1.89, Ga119 1.99", "H151": "O139 0.99", "O157": "H163 0.97, Ga141 1.81"}, "bader_charges_e": {"O139": -1.29, "H151": 0.63, "O157": -1.27}, "gap_eV": {"r²SCAN+rVV10": 3.46, "HSE06-D3(BJ)": 4.69}, "band_edges_from_the_vacuum_eV": {"r²SCAN+rVV10": {"highest_filled": -6.92, "lowest_empty": -3.46}, "HSE06-D3(BJ)": {"highest_filled": -7.78, "lowest_empty": -3.09}}, "dipole_e_Å": -0.04}, {"state": "the arriving gas", "is": "a molecule of GaC₂H₆Cl", "lengths_Å": {"Ga169–C174": 1.94}, "bonded_neighbours_Å": {"Ga169": "C170 1.94, C174 1.94, Cl178 2.17", "C174": "H175 1.09, H176 1.09, H177 1.09, Ga169 1.94"}, "bader_charges_e": {"Ga169": 1.37, "C174": -0.41}, "homo_lumo_gap_eV": {"r²SCAN+rVV10": 5.43, "HSE06-D3(BJ)": 6.2}}, {"state": "the adsorbed complex", "is": "a minimum off the path, the lowest that was found with the gas whole, which may lie at another site", "energy_eV": -1.64, "lengths_Å": {"Ga169–C174": 1.94, "Ga169–O155": 1.99, "Cl178–Ga127": 2.53}, "bonded_neighbours_Å": {"Ga127": "O129 1.90, O135 1.94, O107 1.94, O155 1.99, O112 2.04, Cl178 2.53", "O155": "H161 0.98, Ga169 1.99, Ga127 1.99", "Ga169": "C174 1.94, C170 1.95, O155 1.99, Cl178 2.35", "C174": "H177 1.09, H175 1.09, H176 1.09, Ga169 1.94", "Cl178": "Ga169 2.35, Ga127 2.53"}, "bader_charges_e": {"Ga127": 2.01, "O155": -1.29, "Ga169": 1.47, "C174": -0.4, "Cl178": -0.66, "sum over the atoms from the gas": 0.0}, "gap_eV": {"r²SCAN+rVV10": 3.1, "HSE06-D3(BJ)": 4.03}, "dipole_e_Å": -0.1, "other_bonds_since_the_reactants": "Ga127–Cl178 and O155–Ga169 formed"}, {"state": "the path's start", "is": "a minimum", "energy_eV": -1.27, "lengths_Å": {"H151–C174": 2.82, "Ga169–O157": 3.29, "O139–H151": 0.99, "Ga169–C174": 1.95}, "other_bonds_since_the_reactants": "O160–Ga169 formed"}, {"state": "the saddle", "is": "a saddle", "energy_eV": -0.36, "lengths_Å": {"H151–C174": 1.34, "Ga169–O157": 2.17, "O139–H151": 1.33, "Ga169–C174": 2.18}, "angles_deg": {"O139–H151–C174": 163, "Ga169–C174–H151": 71, "C174–Ga169–O157": 86}, "imaginary_wavenumber_per_cm": 1086, "bonded_neighbours_Å": {"O139": "Ga144 1.81, Ga119 1.90", "H151": "C174 1.34", "O157": "H163 0.98, Ga141 1.81, Ga169 2.17", "Ga169": "C170 1.94, C174 2.18, O160 1.96, O157 2.17, Cl178 2.36", "C174": "H175 1.09, H177 1.10, H176 1.10, H151 1.34, Ga169 2.18"}, "bader_charges_e": {"O139": -1.29, "H151": 0.43, "O157": -1.29, "Ga169": 1.64, "C174": -0.47}, "gap_eV": {"r²SCAN+rVV10": 3.11, "HSE06-D3(BJ)": 4.07}, "dipole_e_Å": -0.2, "other_bonds_since_the_reactants": "O160–Ga169 formed"}, {"state": "the path's end", "is": "a minimum", "energy_eV": -1.7, "lengths_Å": {"H151–C174": 1.09, "Ga169–O157": 1.91, "O139–H151": 4.8, "Ga169–C174": 5.04}, "bonded_neighbours_Å": {"O139": "Ga144 1.76, Ga119 1.84", "H151": "C174 1.09", "O157": "H163 1.01, Ga141 1.84, Ga169 1.91", "Ga169": "O157 1.91, O160 1.94, C170 1.94, Cl178 2.16", "C174": "H177 1.09, H151 1.09, H176 1.09, H175 1.09"}, "bader_charges_e": {"O139": -1.3, "H151": 0.02, "O157": -1.32, "Ga169": 1.68, "C174": 0.01}, "gap_eV": {"r²SCAN+rVV10": 2.95, "HSE06-D3(BJ)": 4.13}, "dipole_e_Å": 0.03, "other_bonds_since_the_reactants": "O160–Ga169 formed"}, {"state": "the surface after the step", "is": "a minimum", "lengths_Å": {"Ga169–O157": 1.91}, "stiff_vibrations_per_cm": [1453, 1457, 2976, 3028, 3112, 3131], "bonded_neighbours_Å": {"O139": "Ga144 1.76, Ga119 1.84", "O157": "H163 1.01, Ga141 1.84, Ga169 1.91", "Ga169": "O157 1.91, O160 1.94, C170 1.94, Cl178 2.16"}, "bader_charges_e": {"O139": -1.3, "O157": -1.32, "Ga169": 1.68}, "gap_eV": {"r²SCAN+rVV10": 2.94, "HSE06-D3(BJ)": 4.12}, "band_edges_from_the_vacuum_eV": {"r²SCAN+rVV10": {"highest_filled": -6.39, "lowest_empty": -3.45}, "HSE06-D3(BJ)": {"highest_filled": -7.21, "lowest_empty": -3.09}}, "dipole_e_Å": -0.01, "other_bonds_since_the_reactants": "O160–Ga169 formed"}, {"state": "the leaving gas", "is": "a molecule of CH₄", "lengths_Å": {"H151–C174": 1.09}, "bonded_neighbours_Å": {"H151": "C174 1.09", "C174": "H177 1.09, H176 1.09, H175 1.09, H151 1.09"}, "bader_charges_e": {"H151": -0.01, "C174": 0.02}, "homo_lumo_gap_eV": {"r²SCAN+rVV10": 9.74, "HSE06-D3(BJ)": 10.18}}]}, "structures": {"about": "Positions in Å of the reacting groups and the atoms that hold them, with the vacuum along +z. The slab is periodic in its plane, so two bonded atoms may be printed a cell apart. The minima and saddles are r²SCAN+rVV10's.", "the path's start": "Ga119 1.43 9.96 14.22; O139 2.72 9.89 15.72; Ga141 1.27 12.87 15.81; Ga144 4.38 10.74 15.75; H151 2.20 10.29 16.46; O157 1.45 11.86 17.29; O160 4.39 11.73 17.31; H163 0.56 11.71 17.66; Ga169 3.99 10.96 19.16; C170 4.28 12.58 20.21; H171 4.21 12.38 21.28; H172 5.27 12.99 20.00; H173 3.52 13.33 19.96; C174 2.55 9.64 19.18; H175 1.58 10.10 19.31; H176 2.73 8.96 20.01; H177 2.54 9.03 18.27; Cl178 5.90 9.70 19.08", "the saddle": "Ga119 1.50 9.94 14.31; O139 2.77 9.79 15.72; Ga141 1.29 12.90 15.80; Ga144 4.33 10.71 15.71; H151 2.37 9.70 16.99; O157 1.39 12.13 17.44; O160 4.13 11.88 17.17; H163 0.47 11.92 17.72; Ga169 2.96 11.09 18.53; C170 2.56 12.04 20.18; H171 3.02 11.54 21.02; H172 2.95 13.06 20.12; H173 1.48 12.10 20.33; C174 1.81 9.29 18.13; H175 0.76 9.46 17.95; H176 1.97 9.27 19.22; H177 2.10 8.27 17.85; Cl178 4.88 9.80 19.02", "the path's end": "Ga119 1.54 9.92 14.34; O139 2.82 9.69 15.65; Ga141 1.30 12.93 15.77; Ga144 4.28 10.67 15.68; H151 -0.43 9.32 19.17; O157 1.36 12.14 17.43; O160 4.30 11.83 17.21; H163 0.42 11.85 17.65; Ga169 2.88 11.80 18.52; C170 3.16 13.27 19.76; H171 4.04 13.10 20.38; H172 3.30 14.20 19.20; H173 2.29 13.39 20.41; C174 -1.27 9.26 19.85; H175 -2.19 9.52 19.33; H176 -1.12 9.98 20.66; H177 -1.34 8.26 20.27; Cl178 2.82 9.72 19.13"}, "notes_on_the_results": {"doubts": ["Another proposed path, which might be lower, came to nothing in DFT. It reacted in another way first."]}, "run_times": ["search for the step's paths with the learned potential PET-MAD and D3(BJ) (178 atoms): 6,274 s on 16 vCPUs (AMD EPYC).", "first guesses at the step's saddles with the learned potential PET-MAD and D3(BJ) (178 atoms): 858 s on 16 vCPUs (AMD EPYC).", "searches for saddles and their ends with a learned potential, and not DFT, 3 runs (178 atoms): 37 to 204 s each on one shared H100.", "turning groups about their bonds, with no energies: 5 s on 4 vCPUs (AMD EPYC).", "relaxations with a learned potential, and not DFT, 2 runs (173 to 178 atoms): 29 to 30 s each on one shared H100.", "checks of the proposed structures with the learned potential PET-MAD and D3(BJ), 2 runs (178 atoms): 49 to 321 s each on 8 vCPUs (Intel Xeon).", "r²SCAN+rVV10 relaxation in our DFT code, with the learned potential PET-MAD choosing the steps, 11 runs (168 to 178 atoms): 39 to 323 s each on 16 vCPUs (AMD EPYC, Intel Xeon).", "r²SCAN+rVV10 single point in our DFT code, with a search for lower electronic states, 14 runs (168 to 178 atoms): 55 to 270 s each on 16 vCPUs (AMD EPYC, AMD EPYC 9755, Intel Xeon, Intel Xeon 6975P-C, Intel Xeon Platinum 8259CL).", "r²SCAN+rVV10 relaxation of a molecule in our DFT code, with the learned potential PET-MAD choosing the steps, 3 runs (5 to 10 atoms): 17 to 34 s each on 8 vCPUs (AMD EPYC).", "r²SCAN+rVV10 single point of a molecule in our DFT code, with a search for lower electronic states, 3 runs (5 to 10 atoms): 20 to 36 s each on 8 vCPUs (AMD EPYC, AMD EPYC 9755).", "r²SCAN+rVV10 search for saddles and their ends in our DFT code, with the learned potential PET-MAD choosing the steps (178 atoms): 3,569 s on 16 vCPUs (AMD EPYC).", "search for the lowest product with the learned potential PET-MAD and D3(BJ) (178 atoms): 631 s on 16 vCPUs (AMD EPYC).", "rev-vdW-DF2 single point in our DFT code, with a search for lower electronic states, 2 runs (168 to 173 atoms): 60 to 89 s each on 16 vCPUs (AMD EPYC, Intel Xeon).", "RPBE single point in our DFT code, with a search for lower electronic states, 2 runs (168 to 173 atoms): 49 to 100 s each on 16 vCPUs (Intel Xeon).", "HSE06-D3(BJ) single point in our DFT code, with a search for lower electronic states (173 atoms): 18 s on one H100.", "ωB97M-V single point in our DFT code, with a search for lower electronic states (173 atoms): 36 s on one H100.", "rev-vdW-DF2 single point of a molecule in our DFT code, with a search for lower electronic states, 2 runs (5 to 10 atoms): 18 to 34 s each on 8 vCPUs (Intel Xeon).", "RPBE single point of a molecule in our DFT code, with a search for lower electronic states, 2 runs (5 to 10 atoms): 11 to 18 s each on 8 vCPUs (Intel Xeon).", "HSE06-D3(BJ) single point of a molecule in our DFT code, with a search for lower electronic states, 2 runs (5 to 10 atoms): 18 to 41 s each on 8 vCPUs (Intel Xeon).", "ωB97M-V single point of a molecule in our DFT code, with a search for lower electronic states, 2 runs (5 to 10 atoms): 55 to 111 s each on 8 vCPUs (Intel Xeon).", "HSE06-D3(BJ) single point in our DFT code, with a search for lower electronic states (168 atoms): 18 s on one H200.", "ωB97M-V single point in our DFT code, with a search for lower electronic states (168 atoms): 33 s on one H200.", "rev-vdW-DF2 single points on 4 structures in our DFT code, with a search for lower electronic states (178 atoms): 582 s on 16 vCPUs (Intel Xeon).", "RPBE single points on 4 structures in our DFT code, with a search for lower electronic states (178 atoms): 371 s on 16 vCPUs (Intel Xeon).", "HSE06-D3(BJ) single points on 4 structures in our DFT code, with a search for lower electronic states (178 atoms): 71 s on one H100.", "ωB97M-V single points on 4 structures in our DFT code, with a search for lower electronic states (178 atoms): 146 s on one H100.", "r²SCAN+rVV10 force constants by finite differences in our DFT code, 5 runs (168 to 178 atoms): 767 to 3,686 s each on 16 vCPUs (AMD EPYC, Intel Xeon).", "r²SCAN+rVV10 force constants by finite differences in our DFT code, 2 runs (5 to 10 atoms): 106 to 394 s each on 8 vCPUs (Intel Xeon)."]}